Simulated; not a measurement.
{"formula": "Y3Al11", "space_group": "Immm", "property": "orbital make-up of the electronic states", "method": {"name": "r²SCAN, with Löwdin's projections of the states", "program": "our DFT code", "known_error": "In our tests on 61 crystals, our DFT code and VASP agreed within 0.05 eV on a centre and 1 point on a share nine times in ten, but another choice of orbitals often changes a share by 10 to 60% of itself, and typically moves a centre by 0.1 eV, or by 0.3 for an early metal's d and 0.7 for a metal's p."}, "notes": ["Our DFT code projects the states on free atoms' orbitals, made orthogonal by Löwdin's method, and our own script averages over energy, so counts and shares are approximate.", "A shell's centre is the mean energy of the middle 80% of its filled states, over all its element's atoms, and its marks are the means around their 10% and 90% points. Its count includes its share of the bonds, so a formally empty shell has one too.", "Energies are from the Fermi level, and states are counted down to −17 eV. A shell may have gaps between its marks, so its centre is a mean and needn't be a level. Weight in a distant band can pull a mark far out, and the centre too.", "Densities of states are of both spins, and are converged to about 5%, except beside narrow peaks and in dips. Those at the Fermi level are averaged over about 0.1 eV, so beside a steep edge they take in its tail.", "The rest of the states lies in shells that aren't named, such as most elements' outer s, or in no orbital, as between the atoms. Most metals' empty p shells aren't projected on, so their neighbours' counts and shares take in part of that weight.", "The d shell of Y is wide enough to take in part of the neighbours' states, so its weight in the filled states and at the Fermi level can be too high."], "values": {"filled_shells": {"Y 4d": {"electrons_per_atom": 2.3, "centre_eV": -2.47, "lower_mark_eV": -6.4, "upper_mark_eV": -0.5}, "Al 3p": {"electrons_per_atom": 2.2, "centre_eV": -3.77, "lower_mark_eV": -7.8, "upper_mark_eV": -1.1}}, "states_at_the_fermi_level_per_eV_per_atom": 0.29, "mean_states_per_eV_per_atom_in_ranges_from_the_fermi_level": {"−1.5 to 0 eV": 0.34, "−0.3 to 0 eV": 0.28, "0 to 0.3 eV": 0.34, "0 to 1.5 eV": 0.52}, "shares_at_the_fermi_level_percent": {"Al 3p": 49, "Y 4d": 28, "the rest": 23}, "states_at_the_fermi_level_per_eV_per_atom_of_its_element": {"Y 4d": 0.38, "Al 3p": 0.18}}, "structure": {"cell": {"a": 4.336, "b": 9.789, "c": 12.728}, "sites": [["Y", "2a", 0, 0, 0], ["Y", "4i", 0, 0, 0.3145], ["Al", "2d", 0.5, 0, 0.5], ["Al", "4h", 0, 0.2085, 0.5], ["Al", "8l", 0, 0.2757, 0.1339], ["Al", "8l", 0, 0.3683, 0.3347]], "relaxed_in": "r²SCAN", "starting_structure": "a calculated one from the Alexandria database"}, "ground_state": {"method": "r²SCAN", "program": "our DFT code", "energy_above_hull_meV_per_atom": 35, "magnetic_order": "none"}, "notes_on_the_results": {"notes": ["Within 1.5 eV of the Fermi level the density of states, per eV and atom and averaged over about 0.1 eV, is highest (0.65) at +1.40 eV. Within 1.5 eV of the Fermi level it is lowest (0.27) at −0.10 eV."]}, "run_times": {"this_property": ["Our DFT code, r²SCAN single point with density of states (14 atoms, 9×9×9 k-mesh, 17×17×17 k-mesh for the density of states): 58 s on 16 vCPUs (AMD EPYC)."]}}